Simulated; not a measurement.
{"formula": "AuI", "space_group": "P4_2/ncm", "property": "relaxed structure and ground state", "method": {"name": "revPBE+D3", "program": "dft", "in_general": "The crystal is relaxed with density functional theory in a plane-wave PAW code, using revPBE+D3, with spin. That is revPBE, a GGA functional, with the D3(BJ) correction for dispersion forces. DFT starts from a learned potential's guess (PET-MAD or PET-OMat) where that lies near the starting structure, and from the starting structure too where the guess goes far. A few collinear magnetic orders are tried wherever a moment survives, and the relaxation keeps the starting symmetry unless such an order lowers it. All this is at 0 K, for perfectly ordered crystals, without zero-point energy, spin–orbit coupling or a Hubbard U.", "caveats": ["Spin–orbit coupling, which is left out, may narrow this gap. In our tests on 207 iodides, pooled over methods from PBE and r²SCAN to hybrids and G₀W₀, it took 0.2 eV off the gap in the median, and up to 0.5."]}, "structure": {"origin_choice": 2, "cell": {"a": 4.232, "c": 13.593}, "sites": [["Au", "4c", 0, 0, 0.5], ["I", "4e", 0.25, 0.25, 0.1603]], "relaxed_in": "revPBE+D3", "starting_structure": "a measured one from the Crystallography Open Database", "before_relaxation": {"space_group": "P4_2/ncm", "origin_choice": 2, "cell": {"a": 4.35, "c": 13.73}, "sites": [["Au", "4c", 0, 0, 0.5], ["I", "4e", 0.25, 0.25, 0.153]]}}, "values": {"volume_Å3_per_atom": 30.43, "density_g_per_cm3": 8.84, "formation_energy_eV_per_atom": 0.097, "band_gap_eV": 1.23, "least_direct_gap_eV": 1.66, "magnetic_order": "none"}, "measured": ["Measured at an unlisted temperature: a = 4.350 Å and c = 13.730 Å (Wyckoff, Crystal Structures, volume 1, 1963; COD 9008986). The relaxed volume is 6.3% smaller. In the measured cell, the relaxed fractional coordinates put every atom within 0.10 Å of its measured place."], "notes_on_the_results": {"notes": ["Relaxed AuI: space group P4_2/ncm, 8 atoms in the primitive cell, 30.43 Å³ per atom, 8.84 g/cm³", "Neighbours: Au has 2 I at 2.64 Å (180° apart) and 4 Au at 2.99 Å. I has 2 Au at 2.64 Å (69° apart).", "The strongest bonds, judged by their lengths, form layers, and the shortest contact between those is I–I at 3.86 Å.", "Formation energy: 0.097 eV per atom, from fcc Au (space group Fm-3m) and solid I₂ (space group Cmce).", "Magnetism: no moments survive from a start with parallel spins.", "Band gap (revPBE+D3): 1.23 eV, indirect, from Γ to a point near k = (0.47, 0, 0). The least direct gap is 1.66 eV, at Γ. Spin–orbit coupling, which is left out, may narrow this gap. In our tests on 207 iodides, pooled over methods from PBE and r²SCAN to hybrids and G₀W₀, it took 0.2 eV off the gap in the median, and up to 0.5. Here k is in the reciprocal axes of the conventional cell."]}, "run_times": {"this_calculation": ["revPBE+D3 single point (8 atoms, 32 k-points, spin-polarised): 11 s on 4 vCPUs (AMD EPYC).", "revPBE+D3 relaxation, 3 runs (8 atoms): from 10 s (36 k-points, 4 steps) to 19 s (243 k-points, 6 steps) on 4 vCPUs (AMD EPYC), summing to 43 s.", "revPBE+D3 single point with band energies, 3 runs (8 atoms, 36 k-points): from 6 s (bands at 7 k-points) to 10 s (bands at 43 k-points) on 4 vCPUs (AMD EPYC), summing to 24 s.", "s-dftd3, D3 dispersion energies at several volumes (8 atoms): 1 s on 4 vCPUs (Intel Xeon).", "Together these used 5.3 vCPU-minutes."]}}